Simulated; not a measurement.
{"formula": "Ba2TiIrO6", "space_group": "Fm-3m", "property": "relaxed structure and formation energy", "method": {"name": "r²SCAN", "program": "Our DFT code, and our DFT code for spin–orbit coupling, in r²SCAN's locally collinear form", "known_error": "On oxides and halides in our tests, it missed measured formation enthalpies by 0.07 eV per atom and volumes by 1% on average. Its competing phases and elements may have used any of our builds. Put on one zero, their energies agreed within 0.13 meV per atom in nine of ten, but about one magnetic run in fifty ended in another state."}, "notes": ["A learned potential took the relaxation's first steps, and DFT finished it. No distortion of lower symmetry was looked for, except any that an order of spins or orbitals brings, so the crystal may be unstable against one.", "The values with spin–orbit coupling rest on a further run, with no atom moved and the spins started along c. All the others leave it out. In our tests on six compounds, our DFT code and VASP differed by 0.01 eV per atom on average in the coupling's effect on the formation energy.", "The hull is built from a list of measured and predicted phases of these elements, in the same method. Most of those were relaxed by a learned potential and then loosely by DFT, which in a few left the potential's cell as it was.", "In our tests the cohesive energies of 22 transition metals missed by 0.4 eV per atom on average, and a compound carries its elements' errors in proportion.", "The states at the Fermi level are averaged over about 0.1 eV.", "Our list of phases has no other structure of this formula, so none was compared.", "Without a U, r²SCAN can turn an insulating oxide or halide with moments into a metal.", "The magnetic orders were compared without spin–orbit coupling, which is strong on Ir, and can change which is lowest.", "r²SCAN can give a metal moments that are too large, or that the real one lacks, and can choose the wrong order."], "caution": "Some of these results are doubtful; see the notes after them.", "structure": {"cell": {"a": 8.003}, "sites": [["Ba", "8c", 0.25, 0.25, 0.25], ["Ti", "4a", 0, 0, 0], ["Ir", "4b", 0.5, 0.5, 0.5], ["O", "24e", 0.2475, 0, 0]], "relaxed_in": "r²SCAN", "before_relaxation": {"source": "a calculated one from the Alexandria database", "space_group": "Fm-3m", "cell": {"a": 8.089}, "sites": [["Ba", "8c", 0.25, 0.25, 0.25], ["Ti", "4a", 0, 0, 0], ["Ir", "4b", 0.5, 0.5, 0.5], ["O", "24e", 0.2473, 0, 0]]}}, "values": {"formation_energy_eV_per_atom": -2.626, "energy_above_hull_meV_per_atom": 10, "cohesive_energy_eV_per_atom": 5.92, "band_gap_eV": 0.0, "states_at_fermi_level_per_eV_per_atom": 0.32, "unenhanced_sommerfeld_coefficient_mJ_per_K2_per_mol_of_atoms": 0.74, "density_g_per_cm3": 7.91, "volume_Å3_per_atom": 12.82, "magnetic_order": "ferromagnetic", "kind_of_order_is_decided_in_this_method": true, "net_moment_μB_per_formula_unit": 1.0, "formation_energy_with_spin_orbit_eV_per_atom": -2.644, "band_gap_with_spin_orbit_eV": 0.0, "states_at_fermi_level_with_spin_orbit_per_eV_per_atom": 0.28, "dimensions_of_bonding": 3, "is_polar": false, "nearest_neighbours_Å": {"Ti–O": 1.98, "Ir–O": 2.02, "Ba–O": 2.83}, "neighbours": {"Ba": "12 O at 2.83 Å [BaO₁₂ cuboctahedron]", "Ti": "6 O at 1.98 Å [TiO₆ octahedron]", "Ir": "6 O at 2.02 Å [IrO₆ octahedron]", "O": "1 Ti at 1.98 Å, 1 Ir at 2.02 Å (Ti–O–Ir 180°) and 4 Ba at 2.83 Å"}, "shortest_distances_of_other_pairs_Å": {"Ba–Ti": 3.47, "Ba–Ir": 3.47}, "lowest_mixture_of_other_formulas": [{"formula": "Ba3TiIr2O9", "space_group": "P6_3/mmc", "share_of_atoms": 0.75, "formation_energy_eV_per_atom": -2.378, "structure_is_by_analogy": true}, {"formula": "BaTiO3", "space_group": "R3m", "share_of_atoms": 0.25, "formation_energy_eV_per_atom": -3.408, "structure_is_from": "the Materials Project"}], "energy_above_that_mixture_meV_per_atom": 10}, "notes_on_the_results": {"notes": ["Through its 12 O, Ba shares faces with 6 Ba, 4 Ti and 4 Ir, and corners with 12 Ba. Through its 6 O, Ti shares faces with 8 Ba, and corners with 6 Ir. Through its 6 O, Ir shares faces with 8 Ba, and corners with 6 Ti.", "The formation energy is relative to bcc Ba, ω-Ti (lower in r²SCAN than its usual form), fcc Ir and O₂ molecules.", "The Ir ions lie on a symmetry axis and, by a rough count from the net moment, may have their d level partly filled. Uniform strains that split it led to no clearly lower state, but no run started from a Jahn–Teller distortion that alternates from ion to ion. So r²SCAN could have missed a gap that needs such a distortion, or an order of the orbitals or charges.", "Spin–orbit coupling takes its largest spin moment from 0.44 to 0.22 μB.", "The run with the coupling was started afresh, and also from larger moments. The starts ended within 0.1 meV per atom of each other, and the first is given.", "With spin–orbit coupling, Ir's spin density can point many ways within each atom, and r²SCAN has no unique form for that. The run with it takes the locally collinear form, which follows the spin's direction at each point. The gap and Ir's spin can depend strongly on that choice, and on the code. The projected form, which is our DFT code's default and takes only the spin along one axis, tends to give narrower gaps, and the multicollinear form wider ones. None is known to be the most accurate. We haven't tested this form's energies or densities of states against another code."]}, "run_times": {"relaxation_and_ground_state": ["The learned potential PET-MAD, first guess at the structure, which DFT may not use (10 atoms): 16 s on 4 vCPUs (AMD EPYC).", "Our DFT code, r²SCAN single point, 19 runs: from 5 s (10 atoms, 6×6×6 k-mesh, light settings) to 17 s (20 atoms, 108 k-points, spin-polarised, light settings) on 4 vCPUs (AMD EPYC), summing to 3.1 min.", "Our DFT code, r²SCAN single point, 3 runs (spin-polarised): from 15 s (40 atoms, 64 k-points, light settings) to 29 s (40 atoms, 256 k-points) on 16 vCPUs (AMD EPYC), summing to 70 s.", "Our DFT code, r²SCAN relaxation (10 atoms, 7×7×7 k-mesh, spin-polarised, 5 steps): 7 s on 16 vCPUs (AMD EPYC).", "Our DFT code, r²SCAN single point with band energies (10 atoms, 1,024 k-points, bands at 72 k-points, spin-polarised): 11 s on 16 vCPUs (AMD EPYC).", "Our DFT code, r²SCAN single point with band energies (10 atoms, 1,024 k-points, bands at 5 k-points, spin-polarised): 14 s on 4 vCPUs (AMD EPYC).", "Our DFT code, r²SCAN single point (10 atoms, 5×5×5 k-mesh, with the density of states on a finer mesh, spin-polarised): 26 s on 4 vCPUs (Intel Xeon).", "Our DFT code, r²SCAN+SOC single point, 2 runs (10 atoms, 5×5×5 k-mesh, with the density of states on a finer mesh): 82 s to 6.7 min each on 4 vCPUs (Intel Xeon).", "Together these used 72 vCPU-minutes."]}}